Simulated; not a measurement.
{"material": "Pm-3m PdCu₃(100) on Fd-3m Bi₂Ru₂O₇(100)", "family": "joints between two conductors", "design": {"substrate": "Bi2Ru2O7", "film": "PdCu3", "fit": 1}, "method": "One abrupt interface between two stoichiometric slabs in vacuum, at 0 K, with the film strained to the substrate. Indices are on the axes of each space group's standard setting. Each crystal was relaxed beforehand in r²SCAN+rVV10 in VASP. The learned potential PET-MAD ranked its faces and endings, and with D3 chose the arrangement, and but for magnetic metals and some other magnets set the film's thinning and inner displacements and each slab's far face, which DFT holds as they are. r²SCAN+rVV10 in our DFT code (PAW, 480 eV, dipole correction) relaxed up to 6 Å on each side of the interface, and the same atoms of each slab alone, for up to three pairs of endings. The values are those of the pair with the highest work of separation less the cost of its two cuts, which is the potential's less what the bare slabs gain in DFT. That pair's bare substrate is then looked up in a table, made once beforehand, of the slabs that this library's calculations relaxed for the same cut of that face. The lowest in the same cell and on the same k-mesh is taken, unless one on another mesh, or in a smaller cell that tiles this one, is clearly lower. Any with more paired anions is passed over. The table's slab is run as it stands, in this cell and on this k-mesh, and here it's 0.13 J/m² lower than the search's own. So the work of separation, the substrate's bare levels and the contact potential are that slab's. The bare film is the search's own, and may not be its lowest.", "check_against_measurements": {"summary": "The works were compared with published values for 30 pairs. The 6 pairs of solid elements, whose values rest on estimated surface energies, were 0.27 J/m² off (root mean square), but the 24 of a metal on a carbide, nitride or boride, mostly measured as liquid drops and then raised by 28% (the median by which the solid metals' calculated surface energies exceed their liquids' measured surface tensions), were 1.3 J/m² too high on average, and their differences hardly beat predicting none (1.15 against 1.26 J/m²). The work functions of 41 faces, nearly all of elements, were 0.31 eV off, and 0.11 eV too low on average. Works between other compounds, and the distance, are unchecked. About a fifth of the library was added after this comparison: most of its magnets, ordered alloys and semimetals, every crystal of over 24 atoms, and those with Pr, Nd or a noble gas.", "properties": {"work of separation": {"bar": "missed, with an error in a change of 1.18 J/m², against a bar of 0.45 and 1.44 for predicting no change", "least_change_taken_as_resolved": "1.45 J/m²"}, "contact potential": {"bar": "missed, with an error in a change of 0.41 eV, against a bar of 0.30 and 0.82 for predicting no change", "least_change_taken_as_resolved": "0.45 eV"}}}, "warnings": ["Nothing tests how far the two crystals would react in time, or whether this interface could be grown. Other faces, endings or oxygen contents can give very different values."], "caution": "Some of these results are doubtful; see the notes after them.", "substrate": {"formula": "Bi2Ru2O7", "space_group": "Fd-3m", "lattice_lengths_A": [10.266, 10.266, 10.266], "face": "(100)", "cells_in_the_ending": 1, "outer_planes_before_relaxing": "BiRu, O at 0.8 Å, O₅ at 1.3 Å, O at 1.8 Å (the cut goes through a plane of Bi₂Ru₂, and leaves it partly filled, with BiRu)", "on_the_relaxed_bare_face": "each element's outermost atom lies at a depth of 0.0 Å for O, 0.9 Å for Bi and 1.4 Å for Ru", "bare_work_function_eV": 4.9}, "film": {"formula": "PdCu3", "space_group": "Pm-3m", "lattice_lengths_A": [3.665, 3.665, 3.665], "face": "(100)", "cells_in_the_ending": 1, "outer_planes_before_relaxing": "PdCu, Cu₂ at 1.8 Å", "on_the_relaxed_bare_face": "each element's outermost atom lies at a depth of 0.0 Å for Pd and 0.1 Å for Cu", "note": "The lattice lengths are the unstrained crystal's, and the bare levels the strained film's.", "bare_work_function_eV": 4.97}, "fit": "4 cells of PdCu₃(100) on 1 of Bi₂Ru₂O₇(100), with [001] along [011], in 52.7 Å² and 119 atoms; the film is strained by −1.0% and −1.0% in the plane and +1.3% along its normal", "values": {"work_of_separation_J_per_m2": 1.26, "shortest_distance_across_A": 1.98, "contact_potential_eV": 0.07}, "standard_errors": {"shortest_distance_across_A": 0.02, "contact_potential_eV": 0.14}, "definitions": {"work_of_separation_J_per_m2": "The energy to part the interface into two relaxed slabs, with the film still strained.", "shortest_distance_across_A": "The shortest distance between an atom of the substrate and one of the film.", "contact_potential_eV": "The film's work function less the substrate's, on the bare faces that join.", "standard_errors": "Rough allowances for tied endings or joined cells, a field in a slab, charge in r²SCAN's bands or a semimetal's gap on the k-mesh. They aren't statistical, and leave out the method's own error."}, "search": ["the learned potential PET-MAD, with D3's dispersion, relaxed 32 placings of 2 pairs of endings, and has a work of separation of 1.55 J/m² for this one, against its own bare slabs", "Bi₂Ru₂O₇ ends, before relaxing and in one cell of its face, in BiRu, O at 0.8 Å, O₅ at 1.3 Å, O at 1.8 Å (the cut goes through a plane of Bi₂Ru₂, and leaves it partly filled, with BiRu)", "PdCu₃ ends, before relaxing and in one cell of its face, in PdCu, Cu₂ at 1.8 Å"], "other_endings": ["with PdCu₃ ending in Cu₂, PdCu at 1.8 Å, the search's own cells rank 0.00 J/m² behind in the same DFT, and that pair was taken no further", "another pair of endings ties with the first, in this ranking or in the potential's alone, so its values could have come first"], "bonding": "shortest distance across 1.98 Å (Cu–O, the film's atom first); contacts within 1.17 times their covalent radii and 0.7 Å of both atoms' shortest: Cu–O 3.8 per nm² at 1.98–2.14 Å, Cu–Ru 3.8 per nm² at 2.60–2.77 Å, Cu–Bi 1.9 per nm² at 2.61 Å, Pd–Ru 3.8 per nm² at 2.70–2.74 Å, Pd–Bi 3.8 per nm² at 2.76–2.80 Å", "structure": {"cell_A": [[7.259, 0.0, 0.0], [0.0, 7.259, 0.0], [0.0, 0.0, 40.32]], "symbols": "Bi Ru O O O O O O O Bi Bi Ru Ru O O O O O O O Bi Bi Ru Ru O O O O O O O Bi Bi Ru Ru O O O O O O O Bi Bi Ru Ru O O O O O O O Bi Ru Cu Cu Pd Cu Cu Cu Pd Cu Cu Cu Pd Cu Cu Cu Pd Cu Cu Cu Pd Cu Cu Cu Pd Cu Cu Cu Pd Cu Cu Cu Pd Cu Cu Cu Pd Cu Cu Cu Pd Cu Cu Cu Pd Cu Cu Cu Pd Cu Cu Cu Pd Cu Cu Cu Pd Cu Cu Cu Pd Cu Cu Cu Pd Cu", "substrate_atoms": 55, "positions_from_the_learned_potential_A": [[3.63, 1.24, 6.67], [7.26, 5.7, 6.89], [0.0, 3.84, 7.25], [3.63, 3.27, 7.15], [1.57, 5.96, 7.72], [5.62, 1.46, 7.7], [1.64, 1.47, 7.7], [5.68, 5.96, 7.71], [3.63, 0.12, 8.48], [1.82, 3.44, 8.61], [5.44, 3.44, 8.61], [5.44, 0.01, 9.13], [1.82, 0.02, 9.13], [0.0, 7.24, 9.87], [0.0, 3.59, 10.05], [2.11, 1.55, 10.31], [5.12, 5.89, 10.42], [2.14, 5.89, 10.42], [5.15, 1.55, 10.31], [3.63, 3.64, 10.97], [0.0, 5.42, 11.49], [0.0, 1.89, 11.54], [3.63, 1.87, 11.59], [3.63, 5.42, 11.58], [3.63, -0.0, 12.38], [0.0, -0.0, 12.86], [5.11, 2.15, 12.86], [2.15, 5.11, 12.86], [5.11, 5.11, 12.86], [2.15, 2.15, 12.86], [-0.0, 3.63, 13.33], [5.39, 7.22, 14.14], [1.83, 7.21, 14.15], [1.85, 3.62, 14.14], [5.39, 3.62, 14.12], [3.63, 3.63, 14.75], [3.68, 7.21, 15.8], [5.74, 5.14, 15.38], [1.42, 2.1, 15.3], [5.75, 2.09, 15.31], [1.43, 5.14, 15.31], [0.0, 7.23, 15.75], [3.67, 1.75, 17.13], [3.77, 5.41, 17.09], [7.25, 5.44, 16.59], [7.22, 1.78, 16.51], [7.2, 3.6, 17.08], [3.9, 3.53, 18.8], [1.4, 5.48, 18.04], [5.75, 1.56, 17.9], [1.32, 1.52, 17.94], [5.78, 5.59, 17.98], [3.34, 7.21, 18.57], [6.08, 3.53, 18.93], [1.35, 7.15, 18.79], [7.16, 1.7, 33.65], [5.34, 7.14, 33.65], [5.35, 1.7, 31.86], [7.16, 7.14, 31.85], [7.16, 1.7, 30.01], [5.35, 7.14, 30.01], [5.35, 1.7, 28.18], [7.16, 7.14, 28.18], [7.16, 1.7, 26.33], [5.35, 7.14, 26.33], [5.34, 1.7, 24.49], [7.16, 7.14, 24.54], [7.17, 1.6, 22.72], [5.3, 7.15, 22.68], [5.38, 1.63, 20.85], [7.18, 7.14, 20.87], [3.53, 1.7, 33.65], [1.71, 7.14, 33.65], [1.72, 1.7, 31.86], [3.53, 7.14, 31.85], [3.53, 1.7, 30.01], [1.72, 7.14, 30.01], [1.72, 1.7, 28.18], [3.53, 7.14, 28.18], [3.53, 1.7, 26.33], [1.72, 7.14, 26.33], [1.73, 1.69, 24.49], [3.53, 7.14, 24.5], [3.52, 1.66, 22.6], [1.77, 7.14, 22.61], [1.66, 1.73, 20.78], [3.49, 7.15, 20.59], [7.16, 5.33, 33.65], [5.34, 3.51, 33.65], [5.35, 5.33, 31.86], [7.16, 3.51, 31.85], [7.16, 5.33, 30.01], [5.35, 3.51, 30.01], [5.35, 5.33, 28.18], [7.16, 3.51, 28.18], [7.16, 5.33, 26.33], [5.35, 3.51, 26.33], [5.34, 5.32, 24.49], [7.17, 3.51, 24.45], [7.17, 5.42, 22.71], [5.22, 3.51, 22.67], [5.37, 5.41, 20.85], [7.19, 3.51, 21.27], [3.53, 5.33, 33.65], [1.71, 3.51, 33.65], [1.72, 5.33, 31.86], [3.53, 3.51, 31.85], [3.53, 5.33, 30.01], [1.72, 3.51, 30.01], [1.72, 5.33, 28.18], [3.53, 3.51, 28.18], [3.53, 5.33, 26.33], [1.72, 3.51, 26.33], [1.73, 5.34, 24.49], [3.53, 3.51, 24.53], [3.52, 5.37, 22.6], [1.86, 3.51, 22.68], [1.66, 5.29, 20.78], [3.5, 3.51, 20.72]], "relaxed_positions_A": [[3.63, 1.24, 6.67], [7.26, 5.7, 6.89], [0.0, 3.84, 7.25], [3.63, 3.27, 7.15], [1.57, 5.96, 7.72], [5.62, 1.46, 7.7], [1.64, 1.47, 7.7], [5.68, 5.96, 7.71], [3.63, 0.12, 8.48], [1.82, 3.44, 8.61], [5.44, 3.44, 8.61], [5.44, 0.01, 9.13], [1.82, 0.02, 9.13], [0.0, 7.24, 9.87], [0.0, 3.59, 10.05], [2.11, 1.55, 10.31], [5.12, 5.89, 10.42], [2.14, 5.89, 10.42], [5.15, 1.55, 10.31], [3.63, 3.64, 10.97], [0.0, 5.42, 11.49], [0.0, 1.89, 11.54], [3.63, 1.87, 11.59], [3.63, 5.42, 11.58], [3.63, 0.0, 12.38], [0.0, 0.0, 12.86], [5.11, 2.15, 12.86], [2.15, 5.11, 12.86], [5.11, 5.11, 12.86], [2.15, 2.15, 12.86], [0.0, 3.63, 13.33], [5.37, 7.25, 14.13], [1.82, 7.23, 14.19], [1.84, 3.62, 14.13], [5.41, 3.63, 14.12], [3.62, 3.62, 14.74], [3.68, 7.24, 15.8], [5.79, 5.13, 15.34], [1.4, 2.14, 15.31], [5.75, 2.13, 15.36], [1.43, 5.14, 15.32], [0.02, 7.25, 15.85], [3.71, 1.8, 17.12], [3.7, 5.44, 17.13], [7.22, 5.44, 16.57], [7.23, 1.81, 16.55], [7.26, 3.62, 17.15], [3.87, 3.59, 18.83], [1.38, 5.67, 17.96], [5.77, 1.61, 17.95], [1.38, 1.54, 17.93], [5.76, 5.62, 17.96], [3.38, 7.24, 18.58], [6.05, 3.62, 18.98], [1.42, 7.25, 18.9], [7.15, 1.75, 33.79], [5.33, 7.19, 33.79], [5.34, 1.75, 32.0], [7.15, 7.19, 31.99], [7.15, 1.75, 30.15], [5.34, 7.19, 30.14], [5.34, 1.75, 28.32], [7.15, 7.19, 28.32], [7.15, 1.75, 26.46], [5.34, 7.19, 26.46], [5.32, 1.75, 24.62], [7.15, 7.2, 24.63], [7.15, 1.69, 22.82], [5.29, 7.2, 22.76], [5.38, 1.7, 20.91], [7.17, 7.19, 21.01], [3.52, 1.75, 33.79], [1.7, 7.19, 33.79], [1.71, 1.75, 32.0], [3.52, 7.19, 31.99], [3.52, 1.75, 30.15], [1.71, 7.19, 30.14], [1.71, 1.75, 28.32], [3.52, 7.19, 28.32], [3.52, 1.75, 26.46], [1.71, 7.19, 26.46], [1.72, 1.74, 24.61], [3.53, 7.2, 24.6], [3.52, 1.74, 22.69], [1.77, 7.19, 22.72], [1.65, 1.77, 20.91], [3.5, 7.21, 20.72], [7.15, 5.38, 33.79], [5.33, 3.56, 33.79], [5.34, 5.38, 32.0], [7.15, 3.56, 31.99], [7.15, 5.38, 30.15], [5.34, 3.56, 30.14], [5.34, 5.38, 28.32], [7.15, 3.57, 28.32], [7.15, 5.38, 26.46], [5.34, 3.57, 26.46], [5.32, 5.38, 24.61], [7.16, 3.57, 24.57], [7.16, 5.45, 22.82], [5.23, 3.56, 22.76], [5.37, 5.44, 20.94], [7.19, 3.57, 21.33], [3.52, 5.38, 33.79], [1.7, 3.56, 33.79], [1.71, 5.38, 32.0], [3.52, 3.56, 31.99], [3.52, 5.38, 30.15], [1.71, 3.56, 30.14], [1.71, 5.38, 28.32], [3.52, 3.57, 28.32], [3.52, 5.38, 26.46], [1.71, 3.57, 26.46], [1.72, 5.39, 24.62], [3.52, 3.57, 24.63], [3.51, 5.4, 22.7], [1.83, 3.57, 22.79], [1.66, 5.36, 20.88], [3.48, 3.56, 20.77]], "largest_force_eV_per_A": 0.069}, "notes_on_the_results": {"warnings": ["Alone, the slab of Bi₂Ru₂O₇ has rearranged, moving an atom of O by 2.1 Å. Its bare levels are that slab's, and the work is measured against it.", "The method joins the film to the table's slab again only where under 0.5 J/m² of work is left, so this joined cell is the search's own, and may not be the lowest. A lower one would have a higher work, and could have another line-up and dipole.", "The comparison with measurements had each search's own bare slabs and joined cell, so it doesn't test a work that is found this way."]}, "run_times": ["structure search with the learned potential PET-MAD and D3 (119 atoms): 307 s on 16 vCPUs (Intel Xeon).", "r²SCAN+rVV10 relaxation of a slab in our DFT code, 5 runs (55 to 119 atoms): 44 to 764 s each on 16 vCPUs (AMD EPYC, Intel Xeon).", "r²SCAN+rVV10 single point of a slab in our DFT code, 2 runs (119 atoms): 401 to 466 s each on 60 vCPUs (Intel Xeon).", "r²SCAN+rVV10 single point of a slab in our DFT code, 3 runs (55 to 64 atoms): 72 to 208 s each on 16 vCPUs (AMD EPYC, Intel Xeon).", "r²SCAN+rVV10 single point of the table's slab in our DFT code (55 atoms): 68 s on 16 vCPUs (AMD EPYC)."]}